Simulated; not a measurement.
{"formula": "Eu2B5O9Cl", "space_group": "Pnn2", "property": "Mössbauer parameters", "of": {"nucleus": "151Eu"}, "method": {"name": "r²SCAN", "program": "dft", "known_error": "In our tests its isomer shifts missed 26 measured ones by 1.3 mm/s on average, of a range of 14."}, "notes": ["The parameters are for atoms at rest. Velocities are for the γ ray of 21.54 keV. The coupling is eQVzz, for the ground level's tabulated quadrupole moment Q of +903 mb (Stone, IAEA, INDC(NDS)-0833, 2021). A site's number counts its element's sites in the structure's order.", "The isomer shift is against EuF₃, from the density at the nucleus by a straight line that is fitted to the measured shifts of 26 sites. It spreads the shifts of Eu(II) about half as widely again as they are measured. For Eu(III) it has held only in oxides and a fluoride. Beside Cl and Br, r²SCAN left that ion partly divalent, and its shift 4 mm/s too low. We haven't compared this nucleus's calculated couplings with measured ones.", "Spin–orbit coupling is left out, which can move the gradients at and beside Eu. In our tests it moved some heavy elements' by next to nothing, and Bi's in Bi₂Se₃ by over half.", "The gradients are those of the magnetic state, whose order, uneven filling of the orbitals or slight distortion can give a site a gradient or an asymmetry that the structure's symmetry forbids.", "The remaining notes are on the crystal's structure and ground state.", "r²SCAN can make the volume of a compound of divalent Eu 5% too small.", "r²SCAN puts europium's filled 4f states too high, so the real gap may be much wider than r²SCAN's.", "r²SCAN can choose the wrong magnetic order, or give one to a crystal that really has none."], "values": {"sites": {"Eu1": {"isomer_shift_mm_per_s": -14.8, "quadrupole_coupling_mm_per_s": 23.93, "Vzz_1e21_V_per_m2": 19.0, "asymmetry": 0.54, "Vzz_axis": "at 82° to its shortest bond (to O)"}, "Eu2": {"isomer_shift_mm_per_s": -14.9, "quadrupole_coupling_mm_per_s": 19.49, "Vzz_1e21_V_per_m2": 15.5, "asymmetry": 0.57, "Vzz_axis": "along a"}}, "mean_isomer_shift_mm_per_s": -14.8}, "structure": {"cell": {"a": 11.285, "b": 11.379, "c": 6.507}, "sites": [["Eu", "4c", 0.0496, 0.2475, 0], ["Eu", "4c", 0.2406, 0.4729, 0.3389], ["B", "4c", 0.001, 0.7464, 0.4689], ["B", "4c", 0.1744, 0.7265, 0.696], ["B", "4c", 0.1999, 0.8134, 0.344], ["B", "4c", 0.2204, 0.2074, 0.5274], ["B", "4c", 0.2328, 0.037, 0.3032], ["O", "4c", 0.0462, 0.7134, 0.6536], ["O", "4c", 0.0715, 0.79, 0.3163], ["O", "4c", 0.1167, 0.2686, 0.4264], ["O", "4c", 0.179, 0.7548, 0.9139], ["O", "4c", 0.2088, 0.0777, 0.495], ["O", "4c", 0.228, 0.2209, 0.7477], ["O", "4c", 0.2297, 0.9236, 0.2415], ["O", "4c", 0.2275, 0.8178, 0.5651], ["O", "4c", 0.2363, 0.6149, 0.649], ["Cl", "2a", 0, 0, 0.8934], ["Cl", "2b", 0, 0.5, 0.1437]], "relaxed_in": "r²SCAN", "starting_structure": "a measured one from the Crystallography Open Database"}, "ground_state": {"method": "r²SCAN", "program": "dft", "energy_above_hull_meV_per_atom": 0, "magnetic_order": "ferromagnetic"}, "notes_on_the_results": {"notes": ["No hyperfine field is given, since in our tests at Eu and Gd its contact part was 3 to 8 times the whole measured field."]}, "run_times": {"this_property": ["r²SCAN single point with electric field gradients (68 atoms, 54 k-points, spin-polarised): 3.8 min on 16 vCPUs (AMD EPYC)."]}}